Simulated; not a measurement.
{"formula": "Sr2Al(CO3)F5", "space_group": "P2_1/c", "property": "effective masses", "method": {"name": "r²SCAN without spin–orbit coupling or phonons, as the bare bands' conductivity masses, averaged over each edge's carriers at 300 K", "program": "The DFT code and BoltzTraP2 26.3.1", "known_error": "We have no test on bands as narrow as its holes', whose masses depend strongly on the functional, and whose real carriers often hop as small polarons, while in our tests the electrons' masses of 12 semiconductors were 8% off HSE06's."}, "notes": ["A carrier's mass is the harmonic mean over directions.", "The distance to the next band is the least at one k-point, among the states within 0.1 eV of the edge.", "A density-of-states mass gives the effective density of states at 300 K, and can lie under the conductivity mass where a band isn't parabolic.", "Values are capped at 50 mₑ. A heavier mass is only rough, and the interpolation's noise can make it far too light.", "The remaining notes are on the crystal's structure and ground state.", "The gap in r²SCAN is typically 20 to 30% too narrow, by our tests."], "structure": {"cell": {"a": 5.466, "b": 8.672, "c": 13.449, "beta": 105.09}, "sites": [["Sr", "4e", 0.1936, 0.1099, 0.4023], ["Sr", "4e", 0.1949, 0.6394, 0.4112], ["Al", "4e", 0.3016, 0.6286, 0.6685], ["C", "4e", 0.3254, 0.1254, 0.6403], ["O", "4e", 0.0905, 0.1214, 0.589], ["O", "4e", 0.3808, 0.1298, 0.7391], ["O", "4e", 0.4971, 0.1247, 0.5906], ["F", "4e", 0.0115, 0.1285, 0.9304], ["F", "4e", 0.1706, 0.7251, 0.2336], ["F", "4e", 0.1762, 0.0277, 0.2266], ["F", "4e", 0.3884, 0.722, 0.0893], ["F", "4e", 0.4086, 0.0073, 0.0869]], "relaxed_in": "r²SCAN", "starting_structure": "a measured one from the Crystallography Open Database"}, "values": {"electron_mass_mₑ": 2.1, "electron_masses_by_direction_mₑ": {"at 6° from a": 1.6, "at 6° from the normal to the ab plane": 2.2, "along b": 3.2}, "electron_density_of_states_mass_mₑ": 1.6, "effective_density_of_conduction_states_at_300_K_per_cm3": 4.9e+19, "conduction_bottom_at": "Γ", "distance_to_the_next_conduction_band_eV": 0.0, "hole_mass_mₑ": 7.4, "hole_masses_by_direction_mₑ": {"along a": 2.5, "normal to the ab plane": "over 50", "along b": "over 50"}, "hole_density_of_states_mass_mₑ": 11, "effective_density_of_valence_states_at_300_K_per_cm3": 9e+20, "valence_top_at": "Γ", "distance_to_the_next_valence_band_eV": 0.0}, "ground_state": {"method": "r²SCAN", "program": "dft", "energy_above_hull_meV_per_atom": 0, "magnetic_order": "none"}, "notes_on_the_results": {"notes": ["Holes, whose edge lies at Γ: 2.52 mₑ along a, 210 normal to the ab plane and 400 along b, with a harmonic mean of 7.43. Their density-of-states mass, with all bands and valleys, is 10.9 mₑ. At the edge's own wavevector, the next band lies 0.02 eV lower. Among the states within 0.1 eV of the edge, that vertical distance falls to zero."]}, "run_times": {"this_property": ["r²SCAN single point with band energies, 6 runs (48 atoms, 20 k-points): from 15 s (bands at 5 k-points) to 2.1 min (bands at 320 k-points) on 16 vCPUs (AMD EPYC), summing to 6.2 min.", "BoltzTraP2, band interpolation and Boltzmann transport (48 atoms, 10 bands, 346 irreducible k-points): 14 s on 4 vCPUs (AMD EPYC).", "Together these used 1.7 vCPU-hours."]}}